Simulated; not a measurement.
{"formula": "K2SnBr6", "space_group": "Fm-3m", "property": "surface energy and band edges", "of": {"face": "(2 1 1)", "termination": "half a plane of Br, with K2SnBr2 at 1.06 Å beneath it as cut"}, "method": {"name": "r²SCAN+rVV10 on a slab", "program": "dft"}, "notes": ["The cut leaves half of one plane on each side, and a face that ends in a whole plane can have very different values.", "The cut breaks 14.8 K–Br (3.71 Å) and 1.5 Sn–Br (2.61 Å) bonds per nm², for the two new faces together.", "The slab is bare and stoichiometric. A learned potential (PET-OMat) chose its cut and starting positions, from which r²SCAN+rVV10 relaxed it, with its middle held.", "The values leave out spin–orbit coupling.", "The remaining notes are on the crystal's structure and ground state.", "A real form can lie above another if it is made at high pressure or temperature. DFT can also misrank two forms, as r²SCAN puts rutile above anatase, and hcp Co above bcc.", "The gap of a halide in r²SCAN+rVV10 is typically 25 to 35% too narrow, by our tests."], "caution": "Some of these results are doubtful; see the notes after them.", "values": {"surface_energy_J_per_m2": null, "ionisation_energy_eV": null, "electron_affinity_eV": null}, "structure": {"cell": {"a": 10.495}, "sites": [["K", "8c", 0.25, 0.25, 0.25], ["Sn", "4a", 0, 0, 0], ["Br", "24e", 0.2484, 0, 0]], "relaxed_in": "r²SCAN+rVV10", "starting_structure": "a calculated one from the Materials Project", "slab": {"atoms": 72, "thickness_A": 17.1, "surface_cell": {"a": 7.42, "b": 18.18, "gamma": 90.0}}}, "ground_state": {"method": "r²SCAN+rVV10", "program": "dft", "energy_above_hull_meV_per_atom": 16, "magnetic_order": "none"}, "notes_on_the_results": {"notes": ["More than 3.5 Å below the face, neighbouring atoms move 0.5 Å against each other as the slab relaxes, so it may no longer be a piece of this crystal. So its figures are unreliable, and none is given as a value.", "The remaining notes are on the crystal's structure and ground state.", "The crystal lies 16 meV per atom above another structure of this formula, one from the Materials Project in space group P2_1/c."], "on_the_method": {"known_error": "None applies, since it gives no value."}}, "run_times": {"this_property": ["The learned potential PET-OMat, first guess at the structure, which DFT may not use (9 atoms): 12 s on 4 vCPUs (AMD EPYC).", "The learned potential PET-OMat, screening and relaxations of candidate slabs, 4 runs (at most 128 atoms): from 68 s (1 face) to 2.8 min (7 faces) on 16 vCPUs, summing to 7.5 min.", "r²SCAN+rVV10 relaxation in a fixed cell, 8 runs (cell with vacuum): from 36 s (45 atoms, 3 k-points, 6 steps) to 2.3 min (72 atoms, 6 k-points, 7 steps) on 16 vCPUs, summing to 10 min.", "r²SCAN+rVV10 single point, 7 runs: from 13 s (9 atoms, 42 k-points) to 47 s (27 atoms, 6 k-points, cell with vacuum) on 4 vCPUs (Intel Xeon), summing to 3.1 min.", "r²SCAN+rVV10 single point, 7 runs (cell with vacuum): from 16 s (45 atoms, 6 k-points) to 1.9 min (72 atoms, 6 k-points) on 16 vCPUs (Intel Xeon), summing to 6.1 min.", "r²SCAN+rVV10 single point with band energies, 4 runs (cell with vacuum): from 38 s (45 atoms, 6 k-points, bands at 14 k-points) to 3.5 min (72 atoms, 8 k-points, bands at 10 k-points) on 16 vCPUs (Intel Xeon), summing to 7.8 min.", "r²SCAN+rVV10 single point with band energies, 2 runs (9 atoms, bands at 1 k-point): 6 s (3×3×3 k-mesh) and 7 s (4×4×4 k-mesh) on 4 vCPUs (Intel Xeon).", "HSE06 single point, 3 runs: from 11 s (9 atoms, 4×4×4 k-mesh) to 91 s (27 atoms, 4 k-points, cell with vacuum) on 16 vCPUs, summing to 2.2 min.", "Together these used 9.3 vCPU-hours.", "These runs were for 4 cuts of its faces together."]}}